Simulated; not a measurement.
{"formula": "Cs2LiIrH6", "space_group": "P-3m1", "property": "refractive index and optical absorption", "method": {"name": "r²SCAN with spin–orbit coupling, by independent particles, with the shift that would give HSE06's gap without the coupling, and without excitons, local fields or phonons", "program": "dft", "known_error": "In our tests it missed 15 measured gaps of compounds of Tl, Pb or Bi by 0.4 eV on average, mostly too low, and eight refractive indices were 4% too high."}, "notes": ["Each transition is smeared by 0.1 eV, which limits how well an onset is placed.", "If this gap lies between the filled and the empty d levels of Ir, excitations within that shell can absorb light far below it.", "The onsets share the error of HSE06's gap. In our tests on nine compounds of Pd, Pt or Ir without moments, none an oxide, fluoride or chloride, HSE06 missed the measured gap by 0.3 eV on average, either way.", "The remaining notes are on the crystal's structure and ground state.", "The gap in r²SCAN is typically 20 to 30% too narrow, by our tests.", "With spin–orbit coupling a gap in r²SCAN is usually too narrow, so it needn't be nearer the real one than the gap without."], "structure": {"cell": {"a": 6.267, "c": 4.943}, "sites": [["Cs", "2d", "1/3", "2/3", 0.24], ["Li", "1a", 0, 0, 0], ["Ir", "1b", 0, 0, 0.5], ["H", "6i", 0.1266, 0.8734, 0.6962]], "relaxed_in": "r²SCAN", "starting_structure": "a calculated one from the Alexandria database"}, "values": {"refractive_index_at_long_wavelengths": 1.8, "electronic_permittivity": 3.23, "refractive_index_at_589_nm": 1.84, "refractive_index_at_589_nm_by_polarisation": {"across c": 1.83, "along c": 1.84}, "birefringence_at_long_wavelengths": 0.007, "birefringence_at_589_nm": 0.009, "abbe_number": 29, "onset_of_direct_absorption_at_1_per_μm_eV": 4.63, "onset_above_band_gap_eV": 0.48, "onset_of_direct_absorption_at_10_per_μm_eV": 5.71, "direct_absorption_at_589_nm_per_μm": 0, "efficiency_of_an_ideal_solar_cell_0.5_μm_thick_by_direct_absorption_percent": 0.0}, "ground_state": {"method": "r²SCAN", "program": "dft", "energy_above_hull_meV_per_atom": 0, "magnetic_order": "none"}, "notes_on_the_results": {"notes": ["Every transition is moved up by 0.95 eV, which without the coupling would make the least direct gap 4.49 eV, as in HSE06. The coupling narrows r²SCAN's least direct gap by 0.27 eV, to 3.28 eV, which the shift makes 4.23 eV. It narrows r²SCAN's band gap by 0.29 eV, and the same change turns the 4.45 eV in HSE06 into 4.15 eV.", "Direct absorption that is under 1 per μm, but can still matter in a thick piece, begins at the least direct gap of 4.23 eV.", "Some polarisation reaches 1 per μm at 4.53 eV, and at 4.75 eV all of them do, a spread of 0.23 eV. By axis, it is first reached at 4.75 eV across c and 4.53 eV along c.", "Up to 11 eV, the mean ε₂, smoothed by 0.1 eV, has a peak of 5.2 at 6.3 eV.", "Without the coupling, by the same functional and shift, absorption would reach 1 per μm at 4.78 eV, which is 0.33 eV above its band gap of 4.45 eV; the index at 589 nm would be 1.84; the Abbe number would be 29.4; a film's efficiency would be 0.0%."]}, "run_times": {"this_property": ["r²SCAN single point (10 atoms, 80 k-points): 8 s on 4 vCPUs (AMD EPYC).", "HSE06 single point with band energies (10 atoms, 36 k-points, bands at 2 k-points): 10 s on 16 vCPUs (AMD EPYC).", "r²SCAN+SOC single point with band energies (10 atoms, 80 k-points, with a search for the band edges over many further k-points): 6 s on 16 vCPUs (Intel Xeon).", "r²SCAN+SOC single point with independent-particle optics (10 atoms, 150 k-points, 18,750-point k-mesh for the optics, 124 bands): 8.9 min on 16 vCPUs (Intel Xeon).", "r²SCAN single point with independent-particle optics (10 atoms, 150 k-points, 18,750-point k-mesh for the optics, 62 bands): 62 s on 16 vCPUs (Intel Xeon).", "r²SCAN single point with independent-particle optics (10 atoms, 150 k-points, 62 bands, k·p interpolation between the k-points): 43 s on 4 vCPUs (AMD EPYC).", "Together these used 2.8 vCPU-hours."]}}